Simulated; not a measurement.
{"material": "amorphous SiO₂/largely crystalline HfO₂ with an oxide layer of 75% Lu and 25% Dy", "family": "dipole layers between amorphous silica and largely crystalline hafnia", "design": {"dopant": "Dy", "codopant": "Lu", "share": 75}, "added_cations_1e14_per_cm2": {"Dy": 1.81, "Lu": 5.44}, "method": "Learned potentials made this structure. NEP89 quenched the two films, and PET-MAD relaxed them, and then, with every mass set to 25 u, melted the middle of the stack at 5000 K, held it at 3200 K for 4.5 ps, cooled it to 1400 K in 9 ps and then to 100 K, and relaxed it. r²SCAN in our DFT code at 500 eV (PAW, Γ point, dipole correction) then relaxed it for up to 12 steps, towards 0.12 eV/Å. Atoms tagged 0 stayed where the potentials put them, and those tagged 2 moved as one body. The undoped stacks' and crystalline oxides' values were calculated beforehand in our DFT code, with the same PAW files. A threshold shift is the vacuum step of a blank, which is the same stack with a layer of HfO₂, less this stack's. The learned potential is poor for open 4f shells, so it melted Y in place of Dy, and only the DFT relaxation tells the two apart. There Dy is trivalent, with its 4f electrons held in the core, so their levels are left out of the gap.", "check_against_measurements": "This method missed its check: for six elements, differences between mean shifts were 0.32 V off, where 0.25 was allowed and predicting no change gives 0.44. That supports a large change's direction, and not its size. The other quantities are unchecked. Measured with Dy alone, in other stacks: about −0.25 V from a 1 nm cap, of which an unknown share reached the interface (Van Elshocht et al., Journal of Vacuum Science and Technology B 27, 209, 2009). No measured shift was compared for Lu.", "limits": "There is no silicon channel, gate metal or fixed charge, and the layer was put at the interface by hand. The potentials have no explicit long-range electrostatics. PET-MAD's energies favour large dipoles more than r²SCAN's do, so it probably exaggerates differences between layers. The slab's free faces can set its gap. The melt's height is fixed by an assumed volume for each oxide, which the added thickness mostly repeats.", "note": "This is one small glass. Its step scatters from glass to glass by 0.6 to 1.2 V, depending on the layer, so only the mean of many is a prediction. A state's shares are as our DFT code divides it among the atoms, and another division would give other shares.", "caution": "Some of these results are doubtful; see the notes after them.", "zero_of_the_shifts": "The blank only adds HfO₂ to HfO₂, which should shift nothing, yet its vacuum step lies 0.26 ± 0.05 V from that of the stack with no layer, for an unknown cause. So the zero of these shifts is unsure by about that much, and those from the blank were mostly more negative than the measured ones.", "threshold_shift_of_all_cells_V": {"mean": -0.384, "standard_error": 0.072, "cells": 127, "mean_from_the_stack_with_no_layer": -0.117}, "r2SCAN": {"vacuum_step_hafnia_less_silica_eV": -1.464, "slab_gap_eV": 4.425, "highest_filled_state_shares": {"O": 0.87, "Si": 0.01, "Hf": 0.03, "Lu": 0.09, "Dy": 0.0}, "lowest_empty_state_shares": {"O": 0.39, "Si": 0.0, "Hf": 0.61, "Lu": 0.0, "Dy": 0.0}, "threshold_shift_V": 0.513, "largest_force_left_eV_per_angstrom": 0.064, "dopants": {"Dy": {"effective_coordination_number": 5.71, "oxygen_bond_angstrom": 2.29, "share_of_its_oxygens_on_Si": 0.45, "share_of_its_oxygens_on_Hf": 0.64}, "Lu": {"effective_coordination_number": 5.45, "oxygen_bond_angstrom": 2.207, "share_of_its_oxygens_on_Si": 0.35, "share_of_its_oxygens_on_Hf": 0.69}}, "Si_O_Si_bridges": 42, "oxygens_on_one_Si": 12, "O_O_bonds": 0}, "structure_from_the_learned_potentials": {"cell_angstrom": [10.5, 10.5, 29.0], "elements": "O O O O Si O O Si O O O Si O O Si O O Si O O O O O O O O O O Si O Si O Si O O Si O Si O O O O Si O Si O O Si O O Si Si Si O O Si O O O O O Si Si O Si Si O Si Si Si O O O O O O O O O O Hf Hf Hf Hf Hf O Hf O O Hf Hf O O O O O O O O Hf O O O Hf Hf O Hf O O Hf Hf O Hf O O Hf O O O O O O Hf O O Hf Hf Hf O O Hf Hf Hf O Hf O O O O O O O O O O O O O Lu Dy Lu O O Dy O O O O O O Lu Lu Lu Lu", "tags": "01000010101100001000110010110110011101110110101010101000111111100011011021212121222121112212122222112212122111122221211112211211211122221111122111111111111111111111", "positions_angstrom": [[1.927, 1.31, 7.671], [8.413, 9.105, 12.723], [3.949, 4.829, 5.9], [0.362, 1.265, 5.55], [1.901, 1.433, 6.038], [4.692, 8.739, 5.415], [7.808, 6.088, 12.35], [2.369, 4.428, 6.029], [9.448, 0.568, 11.343], [0.579, 6.617, 7.473], [0.3, 6.701, 11.99], [8.784, 6.849, 16.502], [9.398, 4.539, 7.25], [5.057, 4.369, 8.1], [8.849, 8.543, 6.095], [2.846, 0.21, 5.523], [1.107, 1.051, 12.736], [0.757, 1.27, 8.787], [10.086, 7.746, 5.374], [2.122, 8.178, 5.894], [6.297, 3.392, 12.777], [8.97, 4.181, 10.97], [7.41, 8.107, 5.462], [7.438, 3.297, 8.476], [5.294, 2.954, 10.305], [5.612, 6.641, 6.709], [4.858, 7.922, 9.612], [2.556, 7.622, 10.791], [5.364, 5.053, 6.669], [0.908, 4.081, 11.971], [5.036, 2.856, 11.932], [6.166, 9.104, 7.534], [8.04, 3.655, 6.999], [9.816, 5.184, 13.809], [0.365, 5.138, 9.581], [9.076, 8.018, 9.26], [9.86, 1.13, 7.982], [0.533, 0.229, 11.49], [4.566, 1.278, 12.04], [0.461, 2.603, 9.748], [2.357, 2.89, 5.476], [8.234, 9.165, 10.018], [7.981, 5.53, 10.855], [6.804, 4.389, 6.188], [0.635, 5.382, 12.95], [1.598, 4.3, 7.485], [4.543, 9.201, 11.829], [5.981, 8.136, 6.226], [6.81, 0.257, 11.507], [1.528, 5.65, 5.275], [5.235, 0.046, 11.229], [9.491, 1.085, 6.395], [6.097, 3.889, 9.264], [8.904, 10.156, 5.944], [3.611, 9.394, 7.721], [0.962, 7.053, 5.956], [3.715, 3.573, 12.597], [0.141, 8.101, 9.708], [8.575, 6.582, 9.78], [1.177, 0.256, 9.977], [6.586, 5.116, 10.18], [8.218, 9.998, 11.423], [4.173, 7.756, 11.115], [8.875, 8.168, 7.669], [4.966, 9.235, 8.612], [0.256, 5.11, 7.988], [4.537, 6.577, 12.122], [0.024, 3.906, 10.573], [3.306, 9.262, 6.122], [1.009, 7.878, 11.044], [5.072, 0.018, 9.6], [8.444, 2.309, 6.175], [2.555, 6.641, 23.663], [5.646, 9.193, 16.319], [2.551, 1.392, 23.666], [10.311, 6.388, 16.382], [6.053, 9.081, 23.722], [7.64, 0.368, 17.994], [4.3, 1.431, 21.712], [3.761, 6.896, 15.314], [9.554, 5.27, 22.192], [4.303, 2.684, 23.296], [0.804, 7.933, 23.294], [1.744, 7.179, 15.708], [7.802, 7.934, 23.293], [6.068, 2.57, 18.888], [2.669, 4.17, 17.361], [4.258, 10.472, 18.172], [7.802, 1.434, 21.711], [0.804, 2.683, 23.294], [0.948, 1.938, 19.416], [2.554, 9.081, 23.725], [2.453, 9.103, 16.44], [0.805, 4.155, 21.906], [0.799, 1.432, 21.71], [2.554, 3.832, 23.723], [9.552, 6.638, 23.664], [7.8, 6.683, 21.709], [4.663, 4.858, 17.779], [4.138, 0.009, 16.108], [6.052, 6.64, 23.664], [9.554, 3.829, 23.717], [2.101, 6.073, 17.478], [2.556, 0.02, 22.197], [9.776, 2.381, 16.625], [6.053, 1.391, 23.666], [6.053, 5.27, 22.193], [9.497, 5.673, 20.011], [0.368, 2.362, 15.015], [7.763, 6.541, 19.572], [4.361, 1.469, 19.608], [7.803, 9.406, 21.906], [6.053, 0.02, 22.196], [9.554, 9.078, 23.717], [6.054, 3.832, 23.72], [7.823, 1.549, 19.605], [4.301, 6.681, 21.707], [2.941, 2.67, 18.903], [9.394, 0.206, 20.054], [0.859, 3.262, 17.699], [6.096, 5.528, 20.117], [4.303, 4.154, 21.906], [4.303, 7.932, 23.294], [3.0, 3.829, 15.496], [2.783, 0.751, 14.852], [7.804, 2.684, 23.294], [6.231, 9.426, 18.337], [6.002, 3.396, 16.866], [4.303, 9.404, 21.907], [2.594, 5.149, 20.041], [9.473, 9.736, 18.106], [4.222, 6.246, 19.533], [9.555, 0.019, 22.194], [0.807, 9.406, 21.907], [2.554, 5.269, 22.193], [7.803, 4.156, 21.905], [6.029, 0.156, 20.067], [9.375, 2.506, 18.863], [7.943, 3.21, 16.16], [7.845, 8.495, 19.213], [8.664, 8.438, 16.764], [9.554, 1.387, 23.666], [0.802, 6.68, 21.709], [5.438, 7.543, 18.44], [7.865, 6.63, 15.127], [1.877, 5.764, 13.906], [5.81, 4.787, 15.286], [7.801, 6.054, 17.584], [2.213, 2.573, 13.861], [5.661, 6.818, 16.321], [2.24, 9.39, 18.616], [2.876, 7.712, 19.619], [0.337, 8.378, 18.655], [7.679, 4.49, 14.014], [0.796, 0.499, 18.191], [9.734, 0.392, 16.322], [0.776, 9.186, 11.972], [5.062, 1.809, 16.292], [0.489, 8.342, 14.607], [2.555, 0.45, 20.125], [0.952, 6.497, 19.428], [0.757, 10.474, 14.805], [4.074, 5.364, 13.779], [9.186, 7.457, 13.571]]}, "structure_after_r2SCAN": {"cell_angstrom": [10.5, 10.5, 29.0], "elements": "O O O O Si O O Si O O O Si O O Si O O Si O O O O O O O O O O Si O Si O Si O O Si O Si O O O O Si O Si O O Si O O Si Si Si O O Si O O O O O Si Si O Si Si O Si Si Si O O O O O O O O O O Hf Hf Hf Hf Hf O Hf O O Hf Hf O O O O O O O O Hf O O O Hf Hf O Hf O O Hf Hf O Hf O O Hf O O O O O O Hf O O Hf Hf Hf O O Hf Hf Hf O Hf O O O O O O O O O O O O O Lu Dy Lu O O Dy O O O O O O Lu Lu Lu Lu", "tags": "01000010101100001000110010110110011101110110101010101000111111100011011021212121222121112212122222112212122111122221211112211211211122221111122111111111111111111111", "positions_angstrom": [[1.927, 1.31, 7.671], [8.4, 9.176, 12.787], [3.949, 4.829, 5.9], [0.362, 1.265, 5.55], [1.901, 1.433, 6.038], [4.692, 8.739, 5.415], [7.896, 6.115, 12.242], [2.369, 4.428, 6.029], [9.421, 0.529, 11.243], [0.579, 6.617, 7.473], [0.37, 6.633, 11.895], [8.934, 6.777, 16.307], [9.398, 4.539, 7.25], [5.057, 4.369, 8.1], [8.849, 8.543, 6.095], [2.846, 0.21, 5.523], [1.135, 0.965, 12.617], [0.757, 1.27, 8.787], [10.086, 7.746, 5.374], [2.122, 8.178, 5.894], [6.303, 3.384, 12.672], [8.984, 4.134, 10.949], [7.41, 8.107, 5.462], [7.438, 3.297, 8.476], [5.329, 2.846, 10.206], [5.612, 6.641, 6.709], [4.893, 7.914, 9.583], [2.586, 7.647, 10.736], [5.364, 5.053, 6.669], [0.965, 4.029, 11.925], [5.061, 2.837, 11.818], [6.166, 9.104, 7.534], [8.04, 3.655, 6.999], [9.919, 5.157, 13.742], [0.389, 5.113, 9.578], [9.066, 7.953, 9.242], [9.86, 1.13, 7.982], [0.494, 0.162, 11.404], [4.561, 1.274, 12.026], [0.48, 2.573, 9.754], [2.357, 2.89, 5.476], [8.202, 9.015, 10.093], [8.002, 5.488, 10.775], [6.804, 4.389, 6.188], [0.73, 5.348, 12.888], [1.598, 4.3, 7.485], [4.533, 9.189, 11.808], [5.981, 8.136, 6.226], [6.794, 0.236, 11.479], [1.528, 5.65, 5.275], [5.218, 0.034, 11.212], [9.491, 1.085, 6.395], [6.099, 3.863, 9.236], [8.904, 10.156, 5.944], [3.611, 9.394, 7.721], [0.962, 7.053, 5.956], [3.73, 3.616, 12.342], [0.137, 8.041, 9.649], [8.588, 6.466, 9.63], [1.173, 0.196, 9.917], [6.57, 5.066, 10.192], [8.195, 9.964, 11.425], [4.201, 7.746, 11.07], [8.875, 8.168, 7.669], [4.966, 9.235, 8.612], [0.256, 5.11, 7.988], [4.609, 6.557, 12.027], [0.046, 3.88, 10.558], [3.306, 9.262, 6.122], [1.031, 7.833, 10.964], [5.047, 0.019, 9.591], [8.444, 2.309, 6.175], [2.723, 6.632, 23.364], [5.842, 9.176, 16.037], [2.719, 1.382, 23.367], [10.467, 6.34, 16.259], [6.221, 9.072, 23.423], [7.814, 0.349, 17.71], [4.468, 1.422, 21.413], [3.936, 6.873, 15.125], [9.722, 5.261, 21.893], [4.472, 2.675, 22.997], [0.972, 7.924, 22.995], [1.923, 7.149, 15.51], [7.97, 7.925, 22.994], [6.248, 2.547, 18.627], [2.833, 4.117, 17.09], [4.442, 10.458, 17.874], [7.97, 1.425, 21.412], [0.972, 2.674, 22.996], [1.128, 1.918, 19.129], [2.722, 9.072, 23.426], [2.622, 9.103, 16.159], [0.973, 4.146, 21.607], [0.967, 1.423, 21.411], [2.722, 3.823, 23.424], [9.72, 6.629, 23.365], [7.969, 6.674, 21.41], [4.815, 4.825, 17.532], [4.348, -0.002, 15.817], [6.22, 6.631, 23.365], [9.722, 3.82, 23.418], [2.287, 6.018, 17.221], [2.724, 0.011, 21.898], [9.933, 2.354, 16.379], [6.221, 1.382, 23.367], [6.221, 5.261, 21.894], [9.648, 5.666, 19.725], [0.541, 2.374, 14.817], [7.906, 6.535, 19.302], [4.54, 1.449, 19.313], [7.971, 9.397, 21.607], [6.221, 0.011, 21.897], [9.722, 9.069, 23.418], [6.222, 3.823, 23.422], [7.995, 1.529, 19.321], [4.469, 6.672, 21.408], [3.126, 2.626, 18.589], [9.57, 0.178, 19.759], [1.019, 3.258, 17.453], [6.255, 5.502, 19.835], [4.471, 4.145, 21.608], [4.471, 7.923, 22.995], [3.178, 3.773, 15.227], [2.967, 0.731, 14.61], [7.972, 2.675, 22.996], [6.419, 9.408, 18.049], [6.174, 3.391, 16.632], [4.471, 9.395, 21.608], [2.754, 5.12, 19.751], [9.64, 9.698, 17.831], [4.386, 6.211, 19.226], [9.723, 0.01, 21.895], [0.975, 9.397, 21.608], [2.722, 5.26, 21.895], [7.971, 4.147, 21.606], [6.198, 0.131, 19.774], [9.551, 2.485, 18.611], [8.097, 3.182, 15.905], [8.028, 8.487, 18.962], [8.764, 8.371, 16.539], [9.722, 1.378, 23.368], [0.97, 6.672, 21.41], [5.652, 7.518, 18.178], [8.006, 6.575, 14.936], [1.997, 5.759, 13.783], [5.972, 4.784, 15.081], [7.94, 5.959, 17.351], [2.334, 2.501, 13.604], [5.875, 6.836, 16.059], [2.43, 9.386, 18.326], [3.051, 7.689, 19.299], [0.535, 8.36, 18.326], [7.812, 4.436, 13.839], [0.975, 0.5, 17.888], [9.876, 0.354, 16.067], [0.688, 9.117, 11.896], [5.245, 1.802, 16.046], [0.609, 8.279, 14.462], [2.733, 0.438, 19.834], [1.098, 6.461, 19.104], [0.967, 10.38, 14.662], [4.22, 5.277, 13.659], [9.287, 7.478, 13.429]]}, "notes_on_the_results": {"known_limit": "Where our DFT code holds a lanthanide's 4f shell in the core, it uses pslibrary's PAW files with an added f projector. That projector was set by agreement with VASP, so a repeat in VASP isn't wholly independent. "}, "run_times": ["melt and quench of 2 cells with the learned potential PET-MAD, 64 runs (164 atoms): 2,667 to 5,602 s each on 4 vCPUs (AMD EPYC, Intel Xeon).", "r²SCAN relaxation in our DFT code, 127 runs (164 atoms): 112 to 2,844 s each on 16 vCPUs (AMD EPYC, Intel Xeon).", "HSE06 single point in our DFT code, 4 runs (164 atoms): 563 to 2,771 s each on 16 vCPUs (AMD EPYC, Intel Xeon)."]}